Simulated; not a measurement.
{"what": "Modifying a surface, as before an etch: added H, on bare GaAs(110)", "coverage": "8 H atoms in the cell, which is 5.9 per nm², or 4/3 for each (1×1) cell of the unreconstructed face", "series": "The coverage changes, through 2, 4, 6, 8, 12, 16, 18 and 24 in the cell.", "method": "Plane-wave PAW DFT in our DFT code, with a smooth cutoff centred on 570 eV, a Γ-centred 3×3 mesh, a dipole correction, and Gaussian smearing of 0.02 eV, extrapolated to zero. Slabs and gases were relaxed in r²SCAN+rVV10. RPBE, rev-vdW-DF2 and HSE06 are single points on the r²SCAN+rVV10 structures and lattice, and of those only rev-vdW-DF2 has dispersion. The cell keeps the untreated lattice, so a modified layer can be strained. Energies have no zero-point, thermal or spin–orbit terms, and none is a barrier. Each slab's energy had a search for lower electronic states, spin-polarised ones included (a lighter one in HSE06). Each gas is the lowest of a few shapes, in each functional's own lowest spin, which needn't be the measured ground state.", "starting_surface": "Ga₃₀As₃₀, over 135.3 Å². The slab was cut from the bulk crystal, with 5 atomic layers and a bare, relaxed back. The lowest 2 are held.", "search": "Basin hopping with short anneals, on the learned potentials PET-MAD-XS and PET-MAD-S (1.6), which have no spin, tried 7,619 structures, with the added atoms on the surface, in its bonds and beneath it. The lowest structures on like materials and with other added elements were also tried here, first on a learned potential. The surface's own atoms could move, but none was added or lost. A structure didn't count if a molecule had come off (but for a hydride that hydrogen bonds hold), if two like added atoms had bonded, if one lay among the held atoms, or if it stood over 6 Å above the starting top. DFT calculated 16 of them and relaxed 9, with PET-MAD-S choosing the optimiser's steps. The lowest in this cell needn't be the real surface's form, nor one that it can reach.", "known_errors": "This kind's check against measurements passed for structures, and missed for energies and levels. In r²SCAN+rVV10, 25 bond lengths of adatoms on metals, Si and Ge were off by a mean 1.3% (0.03 Å), and the commonest site was right in all 30 layers, though for I on Ni(100) the lowest structure was a rebuilt one, and not the measured overlayer. It overbound H, O, Cl and I on metals by a mean 12% of the bond to the free atom (0.41 eV in 14 cases, against a mark of 8%), and by 28% in the four with a halogen. On those 14, rev-vdW-DF2 erred by 12% and RPBE by 5%. They take the lowest calculated coverage, which can be below the measured one. In r²SCAN+rVV10, eight changes of a work function, ionisation energy or electron affinity were off by a mean 38% (0.51 eV, against a mark of 25%), and 11 of 12 measured signs were right. The largest error was 87% (2.6 eV), for O on diamond, where the search found a rebuilt layer that the real surface needn't have. No binding energy was checked on a semiconductor. Against nine measured enthalpies of reactions among main-group gases, the bare electronic energies were off by a mean 2% (0.16 eV) in r²SCAN+rVV10, 8% in RPBE, 5% in rev-vdW-DF2 and 2% in HSE06. Against four of tungsten's fluorides, which also lack spin–orbit coupling, r²SCAN+rVV10 overbound by a mean 7% (0.9 eV). Removal energies haven't been checked against measurements, and aren't etch rates. They can jump by several eV between coverages, with how well the hole heals. Of about 1,600 whose remaining atoms another calculation also reached, a fifth were over 10% lower with the rest in its lowest known form. RPBE's removal energies can be far below the others'. In one test each on Si, TiN and HfO₂, relaxing the slabs in RPBE at its own volume raised them by 1, 5 and 19% (up to 0.65 eV), which closed under a fifth of that difference. A second search, twice as hard and from another seed, ended over 0.05 eV a cell above or below the first in 3 of 78 plain overlayers, and in 33 of 76 rebuilt layers. Those 33 differed by a median 3% of the mean reaction energy (0.04 eV), and four by over 10%. On the same structures and one k-point, VASP differed from our DFT code by a mean 0.7% in both 173 reaction energies (0.01 eV) and 100 removal energies (0.03 eV).", "lowest_structure_in_r²SCAN+rVV10": "The added atoms lie on the surface, and break none of its back bonds.", "reaction_energies_eV (negative is downhill)": [{"reaction": "1/2 H₂(g) → H(surface)", "mean_from_the_starting_surface": {"r²SCAN+rVV10": -0.15, "RPBE": 0.04, "rev-vdW-DF2": -0.05, "HSE06": -0.12}, "methods_on_its_sign": "they disagree, though the two with dispersion agree", "mean_from_6_to_8_in_the_cell": {"r²SCAN+rVV10": -0.12, "RPBE": 0.05, "rev-vdW-DF2": -0.03, "HSE06": -0.1}}, {"reaction": "H(g) → H(surface)", "mean_from_the_starting_surface": {"r²SCAN+rVV10": -2.49, "RPBE": -2.25, "rev-vdW-DF2": -2.48, "HSE06": -2.39}, "methods_on_its_sign": "they agree"}], "taking_off_an_atom": {"about": "The energy to take one atom of the surface into the gas, alone or with ligands from within 5 Å. PET-MAD-S ranked up to 12 unlike atoms that have enough within that reach, mostly with only their own and the nearest others, and DFT relaxed what the easiest of those left behind. That had no further search, so each value is an upper bound on its reaction's energy in this cell. A lone atom was taken from a modified site. Bonds and moves are net changes, since a like atom can drop into the hole. Only these products were tried.", "from_this_surface": [{"leaves_as": "GaH(g)", "its_unpaired_electrons_in_r²SCAN+rVV10": 0, "energy_eV": {"r²SCAN+rVV10": 3.86, "RPBE": 2.57, "rev-vdW-DF2": 3.05, "HSE06": 3.45}, "methods_on_the_sign": "they agree", "bonds_cut": {"As–Ga": 3}, "net_bonds_gained_by_the_rest": {"As–As": 1}, "its_ligands": "It had 1 of its 1 ligand already.", "atoms_tried": 11, "largest_move_of_the_rest_Å": 1.27}, {"leaves_as": "GaH₃(g)", "its_unpaired_electrons_in_r²SCAN+rVV10": 0, "energy_eV": {"r²SCAN+rVV10": 3.98, "RPBE": 2.55, "rev-vdW-DF2": 3.23, "HSE06": 3.62}, "methods_on_the_sign": "they agree", "bonds_cut": {"As–Ga": 3, "As–H": 2}, "net_bonds_gained_by_the_rest": {"As–As": 2, "As–Ga": -1}, "its_ligands": "It had 1 of its 3 ligands, and took 2 from other atoms.", "atoms_tried": 8, "largest_move_of_the_rest_Å": 1.69, "with_the_rest_in_its_lowest_known_form": {"about": "Another calculation reached a lower structure of the remaining atoms, by taking GaH off the surface with added H (6 in the cell). Getting there from this one may take several hops, which weren't calculated.", "energy_eV": {"r²SCAN+rVV10": 3.73, "RPBE": 2.43, "rev-vdW-DF2": 3.05, "HSE06": 3.39}}}, {"leaves_as": "AsH₃(g)", "its_unpaired_electrons_in_r²SCAN+rVV10": 0, "energy_eV": {"r²SCAN+rVV10": 2.88, "RPBE": 1.4, "rev-vdW-DF2": 2.07, "HSE06": 2.48}, "methods_on_the_sign": "they agree", "bonds_cut": {"As–Ga": 3, "Ga–H": 2}, "net_bonds_gained_by_the_rest": {"Ga–Ga": 2}, "its_ligands": "It had 1 of its 3 ligands, and took 2 from other atoms.", "atoms_tried": 7, "largest_move_of_the_rest_Å": 1.38}], "from_the_starting_surface": [{"leaves_as": "Ga(g)", "its_unpaired_electrons_in_r²SCAN+rVV10": 1, "energy_eV": {"r²SCAN+rVV10": 5.01, "RPBE": 3.89, "rev-vdW-DF2": 4.36, "HSE06": 4.7}, "methods_on_the_sign": "they agree", "bonds_cut": {"As–Ga": 3}, "net_bonds_gained_by_the_rest": {"As–As": 1}, "atoms_tried": 2, "largest_move_of_the_rest_Å": 1.27}]}, "the_modified_layer": {"about": "All in r²SCAN+rVV10, as means over each group. For the surface's own atoms, two numbers are the values before and after the modification. Bonds are judged by distance. A back bond joins two of the starting surface's atoms, other than H and terminal groups, and counts as broken once it's 25% longer or another atom has gone into it. ICOHP (more negative for a stronger covalent bond, and not a bond energy) and the bond order ICOBI come from our DFT code's own, still provisional projection, and compare only between bonds of the same elements. Bader's charges are left out where their basins are in doubt. Löwdin's depend on the projection, and show only trends.", "added_atoms": [{"atoms": "4 H, bonded to 1 Ga", "height_over_those_Å": 1.28, "Bader_charge_e": -0.35, "Löwdin_charge_e": -0.08, "H–Ga": {"length_Å": 1.551, "ICOHP_eV": -5.88, "ICOBI": 0.91}}, {"atoms": "4 H, bonded to 1 As", "height_over_those_Å": 1.2, "Bader_charge_e": -0.21, "Löwdin_charge_e": 0.04, "H–As": {"length_Å": 1.51, "ICOHP_eV": -6.0, "ICOBI": 0.94}}], "lowest_and_highest_added_atom_over_the_starting_top_Å": [0.8, 1.16], "mean_distance_to_the_nearest_like_added_atom_Å": {"H": 3.3}, "the_surface's_atoms": [{"atoms": "4 As, bonded to 1 H of the added atoms", "rise_Å": -0.36, "Bader_charge_e": [-0.63, -0.32], "change_of_Löwdin_charge_e": 0.19, "back_bonds_an_atom": {"before": 3.0, "kept": 3.0}, "kept_back_bonds": {"to": "Ga", "length_Å": [2.435, 2.457], "ICOHP_eV": [-5.25, -4.91], "ICOBI": [0.933, 0.814]}}, {"atoms": "4 Ga, bonded to 1 H of the added atoms", "rise_Å": 0.52, "Bader_charge_e": [0.68, 0.88], "change_of_Löwdin_charge_e": -0.12, "back_bonds_an_atom": {"before": 3.0, "kept": 3.0}, "kept_back_bonds": {"to": "As", "length_Å": [2.416, 2.459], "ICOHP_eV": [-5.45, -4.79], "ICOBI": [0.938, 0.809]}}], "broken_back_bonds_in_the_cell": 0}, "levels_eV": {"about": "The edges are the highest filled and lowest empty levels on the mesh, from the vacuum over the top face. The whole slab's are often states of its untreated back, so the upper half's take only levels with a third or more of their weight above about the starting slab's middle, and can jump by 1 eV or more as a level crosses that share. They are a thin slab's, which may be surface states, and aren't the bulk's ionisation energy or electron affinity.", "edges": {"r²SCAN+rVV10": {"before": {"whole_slab": [-5.17, -4.08], "upper_half": [-5.17, -4.08]}, "after": {"whole_slab": [-5.03, -3.79], "upper_half": [-5.03, -3.57]}}, "HSE06": {"before": {"whole_slab": [-5.33, -3.91], "upper_half": [-5.33, -3.91]}, "after": {"whole_slab": [-5.22, -3.63], "upper_half": [-5.22, -3.35]}}}, "rise_of_the_vacuum_level_over_the_held_atoms'_potential": {"r²SCAN+rVV10": -0.16, "RPBE": -0.08, "rev-vdW-DF2": -0.11, "HSE06": -0.13}}, "other_structures": {"others_that_r²SCAN+rVV10_relaxed_to_within_0.01_to_0.2_eV_a_cell": 3, "some_with_other_sites_or_bonds (which needn't be the next lowest)": [{"r²SCAN+rVV10_energy_above_this_one_eV_a_cell": 0.59, "added_atoms": "4 H bonded to 1 Ga; 3 H bonded to 1 As; 1 H bonded to 1 As and 1 Ga, with at least one of those over 0.6 Å above it. Broken bonds of the surface's own: 0."}]}, "structure": {"about": "Relaxed in r²SCAN+rVV10, in Cartesian Å, and without its 36 deepest atoms.", "cell": [[11.98, 0.0, 0.0], [0.0, 11.295, 0.0], [0.0, 0.0, 28.0]], "added": ["H 7.99 4.71 11.62", "H 3.97 4.69 11.60", "H 0.03 4.71 11.60", "H 4.01 10.31 11.53", "H 2.01 7.87 11.32", "H 5.98 7.86 11.32", "H 9.98 7.86 11.31", "H 1.86 2.24 11.26"], "others": ["As 9.95 1.62 10.49", "As 5.98 1.60 10.49", "Ga 3.99 5.55 10.31", "Ga 7.98 5.54 10.31", "Ga 4.19 11.26 10.31", "Ga 0.01 5.56 10.31", "As 5.99 6.96 10.11", "As 2.01 6.97 10.11", "As 2.04 1.30 10.10", "As 9.98 6.95 10.10", "Ga 7.95 0.44 9.83", "Ga 11.82 0.35 9.78", "Ga 5.98 2.74 8.31", "Ga 9.98 2.80 8.28", "As 7.97 4.20 8.26", "As 7.97 9.88 8.26", "As 11.98 4.23 8.25", "As 4.02 4.22 8.25", "As 4.01 9.93 8.25", "As 11.98 9.84 8.20", "Ga 2.05 8.49 8.19", "Ga 5.96 8.48 8.19", "Ga 9.96 8.46 8.18", "Ga 2.01 2.85 8.18"]}, "run_times": ["r²SCAN+rVV10 relaxation of the starting surface in our DFT code, with other functionals' single points (60 atoms): 781 s on 16 vCPUs (AMD EPYC).", "r²SCAN+rVV10 relaxations of a gas in our DFT code, with other functionals' single points, 6 runs (1 to 4 atoms): 29 to 712 s each on 8 vCPUs (AMD EPYC, Intel Xeon).", "relaxations with the treatment undone, on the learned potential PET-MAD-S (1.6): 39 s on 16 vCPUs (Intel Xeon).", "r²SCAN+rVV10 relaxations of the surfaces that products leave behind, in our DFT code, with other functionals' single points (59 atoms): 2,454 s on 16 vCPUs (AMD EPYC).", "HSE06 single points in our DFT code, from r²SCAN+rVV10's states (60 atoms): 89 s on one H200.", "basin hopping on the learned potentials PET-MAD-XS and PET-MAD-S (1.6), 2 runs (68 atoms): 974 to 1,061 s each on 16 vCPUs (AMD EPYC, Intel Xeon).", "r²SCAN+rVV10 relaxations of a coverage's candidates in our DFT code, with other functionals' single points (68 atoms): 6,478 s on 16 vCPUs (AMD EPYC 9755).", "relaxations with a learned potential, and not DFT, 3 runs (68 atoms): 1 s each on one shared H100.", "r²SCAN+rVV10 relaxations of the surfaces that products leave behind, in our DFT code, with other functionals' single points (66 atoms): 3,679 s on 32 vCPUs (AMD EPYC).", "HSE06 single points in our DFT code, from r²SCAN+rVV10's states (68 atoms): 168 s on one H100.", "a look for atoms to remove, on the learned potential PET-MAD-S (1.6): 27 s on 32 vCPUs (AMD EPYC 9755)."]}